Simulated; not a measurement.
{"material": "amorphous Sc₀.₈Ti₀.₂O₀.₉₇N₀.₄₂ on SiGe", "family": "amorphous insulators on silicon, germanium and other cubic channels", "design": {"channel": "SiGe", "host": "Sc", "guest": "Ti", "share": 0.2, "nitrogen": 0.3}, "what": "one cell of amorphous Sc₀.₈Ti₀.₂O₀.₉₇N₀.₄₂", "formula": "Sc37Ti9N19O45", "method": "Quenched from the melt with the learned potential PET-MAD, which also gave the vibrations, and relaxed with its cell in r²SCAN (our DFT code). The gap with vibrations is from one snapshot, so its difference from the gap at rest is noisy. A gap is at Γ. It passes over one filled level for every 20 anions, and up to as many empty ones that are spread over fewer than ten atoms. The optical permittivity is from r²SCAN in VASP.", "check_against_measurements": {"summary": "This method failed its check, against internal photoemission from one group on 12 channels and photoemission from seven groups on silicon. Between channels, a change in the insulator's conduction edge over the channel's valence edge was 0.68 eV off (root mean square), where 0.5 was allowed and predicting no change gives 0.70. A change of insulator was 0.69 eV off for electrons, against 0.64, and 0.87 for holes, against 0.92. Without silica, both were about twice as far off as predicting no change. Against internal photoemission, the conduction edges of insulators other than silica lay 0.5 eV too low on silicon, on average, and 0.5 eV too high on germanium. Barriers for holes were 0.7 eV too high on average, and Al₂O₃'s and HfO₂'s on silicon 0.9 to 2.3 eV too high. Nine of the alloy channels weren't compared, SiGe among them. The channel's gap, which the barrier for electrons subtracts, is unchecked, as are the density, the permittivity and the bonds.", "properties": {}}, "caveats": ["By our own rule, a cell is partly crystallised if its cations' strongest Bragg peak is over half a perfect crystal's. Glassy ones have 0.15 to 0.4 of it, and some lie between.", "The hybrid's gaps of these glasses can miss those of real films by about 2 eV either way. Silica's is 9.9 eV against a measured 8.9 (Afanas'ev and Stesmans, 2000)."], "quench_ps": 14.7, "partly_crystallised": false, "density_g_cm3": 3.724, "optical_permittivity_zz": 5.274, "gap_ev": {"r2scan": 2.758, "hse06": 3.68, "dielectric_dependent_pbe0": 3.937, "dielectric_dependent_pbe0_with_vibrations": 3.466}, "cations": {"Sc": {"anions_around": 5.784, "median_bond_angstrom": 2.13}, "Ti": {"anions_around": 5.333, "median_bond_angstrom": 1.984}}, "largest_force_left_ev_angstrom": 0.052, "structure_from_learned_potential": {"lattice_angstrom": [[11.138, 0.0, 0.0], [0.0, 11.138, 0.0], [0.0, 0.0, 11.138]], "sites_fractional": [["Sc", 0.1129, 0.7971, 0.333], ["O", 0.5558, 0.0065, 0.414], ["O", 0.5176, 0.7191, 0.2357], ["Sc", 0.9203, 0.1259, 0.3895], ["O", 0.8517, 0.1431, 0.8241], ["Sc", 0.9144, 0.2287, 0.6463], ["O", 0.9461, 0.8104, 0.6875], ["O", 0.3869, 0.9246, 0.0654], ["Ti", 0.0646, 0.6969, 0.7304], ["O", 0.8342, 0.6117, 0.5659], ["O", 0.4812, 0.6751, 0.8927], ["O", 0.1216, 0.7068, 0.9372], ["O", 0.2086, 0.4088, 0.2834], ["Sc", 0.2962, 0.6763, 0.8821], ["N", 0.626, 0.172, 0.6833], ["Sc", 0.6681, 0.6038, 0.3032], ["Ti", 0.5579, 0.5339, 0.8193], ["Sc", 0.1501, 0.2986, 0.1521], ["Ti", 0.5748, 0.3439, 0.3156], ["O", 0.3883, 0.5402, 0.4921], ["Sc", 0.8362, 0.377, 0.381], ["O", 0.2792, 0.7021, 0.354], ["O", 0.6707, 0.5688, 0.1239], ["Sc", 0.129, 0.5956, 0.0908], ["O", 0.4395, 0.752, 0.6193], ["Sc", 0.3329, 0.5312, 0.3103], ["N", 0.9277, 0.5724, 0.0589], ["Sc", 0.0015, 0.3869, 0.9169], ["O", 0.0264, 0.2329, 0.0278], ["Sc", 0.0436, 0.1048, 0.8837], ["N", 0.9827, 0.2739, 0.281], ["N", 0.3116, 0.6396, 0.0978], ["Ti", 0.9092, 0.6649, 0.2006], ["Sc", 0.7131, 0.2407, 0.8649], ["Sc", 0.1123, 0.3139, 0.4171], ["N", 0.4839, 0.4478, 0.2239], ["Sc", 0.9766, 0.5886, 0.4557], ["Sc", 0.2763, 0.0474, 0.1322], ["O", 0.2216, 0.3559, 0.5597], ["O", 0.4651, 0.4327, 0.9561], ["N", 0.0633, 0.2893, 0.7715], ["O", 0.3037, 0.2399, 0.0614], ["Sc", 0.0362, 0.9586, 0.6056], ["N", 0.9947, 0.8145, 0.1693], ["N", 0.194, 0.8865, 0.5099], ["Sc", 0.8047, 0.5355, 0.7205], ["Sc", 0.622, 0.8613, 0.3187], ["O", 0.6646, 0.9084, 0.882], ["O", 0.065, 0.6178, 0.2689], ["O", 0.6545, 0.4633, 0.4279], ["Sc", 0.5525, 0.6095, 0.5572], ["Sc", 0.6929, 0.0458, 0.5387], ["O", 0.9826, 0.5443, 0.7835], ["Sc", 0.8111, 0.9605, 0.7871], ["O", 0.7702, 0.7671, 0.2391], ["N", 0.9802, 0.403, 0.5161], ["Sc", 0.3581, 0.7908, 0.1959], ["N", 0.0236, 0.9769, 0.3517], ["N", 0.3513, 0.0949, 0.5832], ["N", 0.5178, 0.1965, 0.2407], ["N", 0.1419, 0.03, 0.7382], ["Sc", 0.4787, 0.2779, 0.0754], ["Sc", 0.8012, 0.7852, 0.5361], ["O", 0.9442, 0.9459, 0.9043], ["Ti", 0.6568, 0.3069, 0.5934], ["O", 0.643, 0.7214, 0.445], ["Ti", 0.8863, 0.909, 0.2721], ["O", 0.1521, 0.4305, 0.0154], ["Sc", 0.3937, 0.3838, 0.5968], ["Sc", 0.535, 0.9849, 0.9771], ["N", 0.7046, 0.5108, 0.8818], ["Ti", 0.7805, 0.5002, 0.0283], ["O", 0.8741, 0.0442, 0.6146], ["O", 0.344, 0.2779, 0.7554], ["O", 0.6457, 0.6562, 0.7114], ["Sc", 0.2946, 0.9345, 0.6716], ["O", 0.4395, 0.9536, 0.7974], ["Sc", 0.0568, 0.8648, 0.0065], ["Sc", 0.4278, 0.1326, 0.4122], ["O", 0.5106, 0.1635, 0.9234], ["Sc", 0.8738, 0.2305, 0.1336], ["N", 0.079, 0.1457, 0.5087], ["Sc", 0.0982, 0.4459, 0.659], ["O", 0.691, 0.1709, 0.0473], ["O", 0.2393, 0.9184, 0.2559], ["N", 0.5515, 0.4451, 0.6741], ["O", 0.268, 0.5196, 0.7962], ["Sc", 0.4578, 0.132, 0.7456], ["O", 0.7865, 0.3518, 0.708], ["O", 0.6034, 0.9602, 0.1575], ["Sc", 0.2789, 0.7051, 0.542], ["O", 0.2614, 0.1465, 0.3096], ["O", 0.7749, 0.9305, 0.4147], ["O", 0.1461, 0.0187, 0.0183], ["N", 0.8302, 0.0678, 0.226], ["Ti", 0.1733, 0.03, 0.4083], ["O", 0.693, 0.8941, 0.6471], ["N", 0.1101, 0.6251, 0.5888], ["Sc", 0.1996, 0.1876, 0.656], ["O", 0.8462, 0.5501, 0.3173], ["O", 0.223, 0.7672, 0.7381], ["Sc", 0.2961, 0.3764, 0.8968], ["O", 0.9465, 0.7666, 0.4173], ["O", 0.7291, 0.3214, 0.2361], ["N", 0.7708, 0.2269, 0.4867], ["Sc", 0.5619, 0.8156, 0.7526], ["O", 0.8314, 0.3439, 0.9839], ["Ti", 0.6621, 0.1064, 0.1936], ["Sc", 0.49, 0.581, 0.0822], ["O", 0.4997, 0.2914, 0.4741]]}, "structure_after_r2scan": {"lattice_angstrom": [[11.327, 0.017, -0.07], [0.017, 11.291, 0.208], [-0.07, 0.208, 10.745]], "sites_fractional": [["Sc", 0.1073, 0.8002, 0.3383], ["O", 0.5556, 0.0101, 0.4118], ["O", 0.5141, 0.7281, 0.2375], ["Sc", 0.9187, 0.1224, 0.3954], ["O", 0.8616, 0.1599, 0.8253], ["Sc", 0.9205, 0.2367, 0.6457], ["O", 0.9606, 0.8005, 0.6856], ["O", 0.3758, 0.9142, 0.064], ["Ti", 0.0696, 0.6875, 0.7323], ["O", 0.8357, 0.6144, 0.5787], ["O", 0.4766, 0.6656, 0.8981], ["O", 0.1186, 0.6949, 0.9375], ["O", 0.2023, 0.4185, 0.2741], ["Sc", 0.2934, 0.6619, 0.8868], ["N", 0.633, 0.1716, 0.6858], ["Sc", 0.6638, 0.6073, 0.3038], ["Ti", 0.557, 0.5201, 0.8292], ["Sc", 0.1657, 0.2889, 0.1542], ["Ti", 0.5793, 0.3546, 0.3135], ["O", 0.3889, 0.5456, 0.4983], ["Sc", 0.8409, 0.3803, 0.3726], ["O", 0.2714, 0.7044, 0.359], ["O", 0.6689, 0.5901, 0.1137], ["Sc", 0.1247, 0.5815, 0.1036], ["O", 0.4468, 0.7475, 0.6218], ["Sc", 0.327, 0.536, 0.3115], ["N", 0.9185, 0.5653, 0.0657], ["Sc", 0.0112, 0.3863, 0.9169], ["O", 0.0415, 0.2228, 0.0338], ["Sc", 0.0451, 0.1052, 0.8834], ["N", 0.9752, 0.275, 0.2823], ["N", 0.3063, 0.6347, 0.1094], ["Ti", 0.9008, 0.6714, 0.1961], ["Sc", 0.7288, 0.2712, 0.8617], ["Sc", 0.1068, 0.3178, 0.4137], ["N", 0.4882, 0.4678, 0.2407], ["Sc", 0.9707, 0.5914, 0.4591], ["Sc", 0.2712, 0.042, 0.1199], ["O", 0.2248, 0.3557, 0.5521], ["O", 0.4528, 0.4293, 0.9597], ["N", 0.075, 0.2868, 0.7705], ["O", 0.3054, 0.235, 0.0521], ["Sc", 0.0369, 0.9593, 0.6161], ["N", 0.9866, 0.8184, 0.1627], ["N", 0.1901, 0.8903, 0.5116], ["Sc", 0.8053, 0.5347, 0.7369], ["Sc", 0.6212, 0.8634, 0.319], ["O", 0.6627, 0.9041, 0.8903], ["O", 0.0559, 0.6244, 0.2754], ["O", 0.6613, 0.4582, 0.4338], ["Sc", 0.5519, 0.611, 0.5656], ["Sc", 0.6922, 0.0483, 0.5346], ["O", 0.9865, 0.5353, 0.7864], ["Sc", 0.7941, 0.9884, 0.7956], ["O", 0.7665, 0.7762, 0.2367], ["N", 0.981, 0.4048, 0.5142], ["Sc", 0.3498, 0.789, 0.2032], ["N", 0.0213, 0.9796, 0.3467], ["N", 0.352, 0.0934, 0.5773], ["N", 0.5323, 0.2083, 0.2375], ["N", 0.1502, 0.0285, 0.7424], ["Sc", 0.4845, 0.2658, 0.0573], ["Sc", 0.805, 0.7869, 0.5424], ["O", 0.9395, 0.9506, 0.8892], ["Ti", 0.6593, 0.3082, 0.5846], ["O", 0.6472, 0.7208, 0.4498], ["Ti", 0.8844, 0.911, 0.2692], ["O", 0.1566, 0.4272, 0.0166], ["Sc", 0.396, 0.384, 0.594], ["Sc", 0.5217, 0.9672, 0.9751], ["N", 0.6945, 0.4659, 0.8971], ["Ti", 0.7752, 0.4795, 0.0606], ["O", 0.8777, 0.0519, 0.6123], ["O", 0.3503, 0.2722, 0.7523], ["O", 0.6487, 0.647, 0.7295], ["Sc", 0.2951, 0.9336, 0.6729], ["O", 0.4459, 0.9455, 0.7899], ["Sc", 0.0504, 0.8561, 0.9915], ["Sc", 0.428, 0.1362, 0.4053], ["O", 0.4879, 0.1373, 0.9321], ["Sc", 0.8857, 0.2254, 0.1272], ["N", 0.0799, 0.1471, 0.5058], ["Sc", 0.1082, 0.4455, 0.6572], ["O", 0.6835, 0.1922, 0.0369], ["O", 0.2362, 0.9222, 0.2598], ["N", 0.5492, 0.4413, 0.6791], ["O", 0.2594, 0.5142, 0.7895], ["Sc", 0.4628, 0.1273, 0.742], ["O", 0.7904, 0.3596, 0.6938], ["O", 0.5984, 0.9674, 0.1534], ["Sc", 0.2824, 0.7007, 0.5505], ["O", 0.2579, 0.1511, 0.2943], ["O", 0.7738, 0.9335, 0.4152], ["O", 0.1392, 0.004, 0.0145], ["N", 0.8242, 0.0715, 0.2223], ["Ti", 0.171, 0.0299, 0.4031], ["O", 0.6994, 0.8964, 0.6523], ["N", 0.1139, 0.6234, 0.5844], ["Sc", 0.2048, 0.186, 0.653], ["O", 0.84, 0.5606, 0.3223], ["O", 0.2284, 0.7611, 0.7384], ["Sc", 0.2913, 0.3663, 0.8936], ["O", 0.9417, 0.7725, 0.4183], ["O", 0.7365, 0.3669, 0.2061], ["N", 0.7658, 0.2293, 0.4734], ["Sc", 0.5695, 0.8103, 0.7572], ["O", 0.8539, 0.3439, 0.9819], ["Ti", 0.6622, 0.1084, 0.1841], ["Sc", 0.4879, 0.5899, 0.085], ["O", 0.5006, 0.2926, 0.4726]]}, "run_times": ["r²SCAN and HSE06 on the channel's crystal in our DFT code (8 atoms): 40 s on 16 vCPUs (AMD EPYC).", "melt, quench and vibrations of the glass with PET-MAD, 6 runs (110 atoms): 1,039 to 2,743 s each on 4 vCPUs (AMD EPYC, Intel Xeon).", "r²SCAN relaxation of the glass in our DFT code, 6 runs (110 atoms): 439 to 828 s each on 16 vCPUs (Intel Xeon).", "levels of the glass in our DFT code, once with HSE06 and twice with dielectric-dependent PBE0, 6 runs (110 atoms): 447 to 686 s each on 16 vCPUs (AMD EPYC, Intel Xeon).", "melt and quench of the insulator on the channel with PET-MAD, 10 runs (231 atoms): 838 to 1,572 s each on 16 vCPUs (AMD EPYC, Intel Xeon).", "r²SCAN relaxation of the stack in our DFT code, 10 runs (231 atoms): 245 to 659 s each on 16 vCPUs (AMD EPYC, Intel Xeon)."]}